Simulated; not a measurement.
{"formula": "Sr3Al2MoO9", "space_group": "P-3m1", "property": "electronic permittivity and Born charges", "method": {"name": "HSE06 perturbation theory, with the ions held, on the structure from r²SCAN", "program": "dft", "known_error": "In our tests of HSE06 on 19 crystals without moments, the electronic permittivity was typically 2% from the measured one, and at worst 35% too low."}, "notes": ["The indices and the reflectance, at normal incidence, hold well below the gap and above the vibrations, and the polarisability is by Clausius and Mossotti's relation. A single permittivity is a mean over directions, and the single index and the reflectance follow from the mean electronic permittivity. The principal indices are listed lowest first, and the birefringence is their spread.", "Tensors have x along a and y in the plane of a and b, and a Born tensor is that of the atom at its site's listed position, with a row for each direction of the field. An element's sites are numbered in the structure's order.", "The structure's stability wasn't tested in HSE06.", "The remaining notes are on the crystal's structure and ground state.", "The gap in r²SCAN is typically 20 to 30% too narrow, by our tests."], "structure": {"cell": {"a": 5.422, "c": 6.67}, "sites": [["Sr", "1a", 0, 0, 0], ["Sr", "2d", "1/3", "2/3", 0.3167], ["Al", "2d", "1/3", "2/3", 0.8526], ["Mo", "1b", 0, 0, 0.5], ["O", "3e", 0.5, 0, 0], ["O", "6i", 0.167, 0.833, 0.6651]], "relaxed_in": "r²SCAN", "starting_structure": "a calculated one from the Alexandria database"}, "values": {"electronic_permittivity": 4.28, "refractive_index": 2.07, "principal_refractive_indices": [2.066, 2.07, 2.07], "birefringence": 0.004, "reflectance_below_the_gap": 0.121, "electronic_polarisability_Å3_per_formula_unit": 21.2, "electronic_permittivity_tensor": [[4.29, 0, 0], [0, 4.29, 0], [0, 0, 4.27]], "born_charges_e": [{"site": "Sr1", "mean": 2.59, "tensor": [[2.31, 0, 0], [0, 2.31, 0], [0, 0, 3.14]]}, {"site": "Sr2", "mean": 2.56, "tensor": [[2.67, 0, 0], [0, 2.67, 0], [0, 0, 2.34]]}, {"site": "Al", "mean": 3.75, "tensor": [[3.68, 0, 0], [0, 3.68, 0], [0, 0, 3.89]]}, {"site": "Mo", "mean": 7.32, "tensor": [[7.62, 0, 0], [0, 7.62, 0], [0, 0, 6.72]]}, {"site": "O1", "mean": -2.38, "tensor": [[-2.23, 0, 0], [0, -2.29, 0.12], [0, -0.43, -2.62]]}, {"site": "O2", "mean": -2.56, "tensor": [[-3.08, 0.77, -1.15], [0.77, -2.19, 0.66], [-0.87, 0.5, -2.41]]}]}, "ground_state": {"method": "r²SCAN", "program": "dft", "energy_above_hull_meV_per_atom": 2, "magnetic_order": "none"}, "run_times": {"this_property": ["HSE06 single point (15 atoms, 36 k-points): 14 s on 16 vCPUs (Intel Xeon).", "HSE06 DFPT permittivity and Born charges with their ground state (15 atoms, 36 k-points, further k-points of its own for the field's response): 2.3 min on 16 vCPUs (Intel Xeon).", "Together these used 41 vCPU-minutes."]}}